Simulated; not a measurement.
{"series": "on amorphous HfO₂ with 6.7 OH per nm²: a precursor of Zr binds at O–H and loses NMe₂ as HNMe₂", "what_changes": "the rest of the precursor", "about": "These values are gathered from the members' own records, and the series may have further members that aren't given here. A pair of members is compared in the methods that have both. The methods disagree on it if two put it in opposite orders, each by more than any stated margin, and it's otherwise too close to tell if one is within that margin. Signs are counted likewise. A percentage is null where the mean size is within the margin. Agreement between methods doesn't show that they're right.", "quantities": [{"quantity": "the adsorption energy, in eV", "methods_and_checks": ["Plane-wave PAW DFT on slabs in the DFT code, with no zero-point terms. A learned potential proposed the structures, r²SCAN+rVV10 converged them, and any other method is a single point on those. This sort of step missed our check against measurements. Against 4 measured apparent activation energies, of silanes with silica's OH and of water with Al–CH₃, with zero-point terms added, r²SCAN+rVV10 was off by 0.27 eV on average (31% of their mean size), and too low in 2. On the same structures the error was 0.26 eV (30%) in HSE06-D3(BJ), 0.28 eV (33%) in rev-vdW-DF2, 0.48 eV (56%) in RPBE. Of 5 differences over 0.3 eV between those cases, r²SCAN+rVV10 had the right sign in 3, and was off by 0.45 eV (55%) on average. One reference was measured in supercritical CO₂, and one is our slope through two measured rates. No barrier of a metal precursor, or on a nitride, was checked. As a rough test of energies, one molecule's ligand exchanges in r²SCAN+rVV10 released this share of a whole cycle's measured heat, which includes the film's condensation: 72% for Al₂O₃. RPBE has no dispersion term, so can put a state that dispersion binds, as it does a large adsorbed molecule, far too high. The methods' agreement is therefore also counted without it."], "members": [{"member": "Zr(NMe₂)₄", "note": "In its adsorbed state a bond of the surface's own has already changed. It lies at whichever site of one amorphous patch its own search chose, so a difference from another member can be that of their sites.", "r²SCAN+rVV10": -2.2, "HSE06-D3(BJ)": -2.2, "rev-vdW-DF2": -1.86, "RPBE": -0.1, "ωB97M-V": -2.25}, {"member": "ZrCp(NMe₂)₃", "note": "Its own record lists a doubt. In its adsorbed state a bond of the surface's own has already changed. Its largest rise ends at a product far above its lowest. It lies at whichever site of one amorphous patch its own search chose, so a difference from another member can be that of their sites.", "r²SCAN+rVV10": -1.63, "HSE06-D3(BJ)": -1.65, "rev-vdW-DF2": -1.3, "RPBE": 0.75, "ωB97M-V": -1.65}], "agreement": {"margin": 0.03, "all methods but RPBE": {"on_each_member's_sign": {"agree": 2, "disagree": 0}, "on_each_pair's_order": {"agree": 1, "disagree": 0}}, "all methods": {"on_each_member's_sign": {"agree": 1, "disagree": 1}, "on_each_pair's_order": {"agree": 1, "disagree": 0}}, "HSE06-D3(BJ) against r²SCAN+rVV10": {"on_each_member's_sign": {"agree": 2, "disagree": 0}, "on_each_pair's_order": {"agree": 1, "disagree": 0}, "mean_difference": -0.01, "mean_absolute_difference_as_percent_of_the_mean_size": 0.5, "mean_absolute_difference_in_changes_between_members_as_percent_of_their_mean_size": 3.5}, "rev-vdW-DF2 against r²SCAN+rVV10": {"on_each_member's_sign": {"agree": 2, "disagree": 0}, "on_each_pair's_order": {"agree": 1, "disagree": 0}, "mean_difference": 0.335, "mean_absolute_difference_as_percent_of_the_mean_size": 17.5, "mean_absolute_difference_in_changes_between_members_as_percent_of_their_mean_size": 1.8}, "ωB97M-V against r²SCAN+rVV10": {"on_each_member's_sign": {"agree": 2, "disagree": 0}, "on_each_pair's_order": {"agree": 1, "disagree": 0}, "mean_difference": -0.035, "mean_absolute_difference_as_percent_of_the_mean_size": 1.8, "mean_absolute_difference_in_changes_between_members_as_percent_of_their_mean_size": 5.3}, "RPBE against r²SCAN+rVV10": {"on_each_member's_sign": {"agree": 1, "disagree": 1}, "on_each_pair's_order": {"agree": 1, "disagree": 0}, "mean_difference": 2.24, "mean_absolute_difference_as_percent_of_the_mean_size": 117.0, "mean_absolute_difference_in_changes_between_members_as_percent_of_their_mean_size": 49.1}}}, {"quantity": "the reaction energy, in eV", "methods_and_checks": ["Plane-wave PAW DFT on slabs in the DFT code, with no zero-point terms. A learned potential proposed the structures, r²SCAN+rVV10 converged them, and any other method is a single point on those. This sort of step missed our check against measurements. Against 4 measured apparent activation energies, of silanes with silica's OH and of water with Al–CH₃, with zero-point terms added, r²SCAN+rVV10 was off by 0.27 eV on average (31% of their mean size), and too low in 2. On the same structures the error was 0.26 eV (30%) in HSE06-D3(BJ), 0.28 eV (33%) in rev-vdW-DF2, 0.48 eV (56%) in RPBE. Of 5 differences over 0.3 eV between those cases, r²SCAN+rVV10 had the right sign in 3, and was off by 0.45 eV (55%) on average. One reference was measured in supercritical CO₂, and one is our slope through two measured rates. No barrier of a metal precursor, or on a nitride, was checked. As a rough test of energies, one molecule's ligand exchanges in r²SCAN+rVV10 released this share of a whole cycle's measured heat, which includes the film's condensation: 72% for Al₂O₃. RPBE has no dispersion term, so can put a state that dispersion binds, as it does a large adsorbed molecule, far too high. The methods' agreement is therefore also counted without it."], "members": [{"member": "Zr(NMe₂)₄", "note": "In RPBE another of its products lies lower. It lies at whichever site of one amorphous patch its own search chose, so a difference from another member can be that of their sites.", "r²SCAN+rVV10": -2.35, "HSE06-D3(BJ)": -2.54, "rev-vdW-DF2": -2.0, "RPBE": -0.26, "ωB97M-V": -2.5}, {"member": "ZrCp(NMe₂)₃", "note": "Its own record lists a doubt. In RPBE another of its products lies lower. Its largest rise ends at a product far above its lowest. It lies at whichever site of one amorphous patch its own search chose, so a difference from another member can be that of their sites.", "r²SCAN+rVV10": -2.0, "HSE06-D3(BJ)": -2.11, "rev-vdW-DF2": -1.61, "RPBE": -0.06, "ωB97M-V": -2.15}], "agreement": {"margin": 0.03, "all methods but RPBE": {"on_each_member's_sign": {"agree": 2, "disagree": 0}, "on_each_pair's_order": {"agree": 1, "disagree": 0}}, "all methods": {"on_each_member's_sign": {"agree": 2, "disagree": 0}, "on_each_pair's_order": {"agree": 1, "disagree": 0}}, "HSE06-D3(BJ) against r²SCAN+rVV10": {"on_each_member's_sign": {"agree": 2, "disagree": 0}, "on_each_pair's_order": {"agree": 1, "disagree": 0}, "mean_difference": -0.15, "mean_absolute_difference_as_percent_of_the_mean_size": 6.9, "mean_absolute_difference_in_changes_between_members_as_percent_of_their_mean_size": 22.9}, "rev-vdW-DF2 against r²SCAN+rVV10": {"on_each_member's_sign": {"agree": 2, "disagree": 0}, "on_each_pair's_order": {"agree": 1, "disagree": 0}, "mean_difference": 0.37, "mean_absolute_difference_as_percent_of_the_mean_size": 17.0, "mean_absolute_difference_in_changes_between_members_as_percent_of_their_mean_size": 11.4}, "ωB97M-V against r²SCAN+rVV10": {"on_each_member's_sign": {"agree": 2, "disagree": 0}, "on_each_pair's_order": {"agree": 1, "disagree": 0}, "mean_difference": -0.15, "mean_absolute_difference_as_percent_of_the_mean_size": 6.9, "mean_absolute_difference_in_changes_between_members_as_percent_of_their_mean_size": 0.0}, "RPBE against r²SCAN+rVV10": {"on_each_member's_sign": {"agree": 2, "disagree": 0}, "on_each_pair's_order": {"agree": 1, "disagree": 0}, "mean_difference": 2.01, "mean_absolute_difference_as_percent_of_the_mean_size": 92.6, "mean_absolute_difference_in_changes_between_members_as_percent_of_their_mean_size": 42.9}}}]}